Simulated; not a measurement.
{"formula": "Mn2OF3", "space_group": "Imma", "property": "infrared spectrum", "method": {"name": "r²SCAN+U (U = 1.7 eV on Mn), from the harmonic vibrations at Γ and the Born charges, with those charges from Berry phases, and with the electronic permittivity in HSE06", "program": "dft", "known_error": "In our tests of r²SCAN on 200 measured infrared and Raman lines of 41 crystals, half of the frequencies were within 1.6% and nine in ten within 7%, soft ones worst, but no intensity was compared with a measurement; none of those tests was on a magnet."}, "notes": ["In our tests HSE06's electronic permittivity was 5% below the measured one in MnO, and 7 to 25% below PBEsol+U's in four oxides.", "By symmetry, the optical modes are 4Ag + 2B1g + 4B2g + 5B3g, seen in Raman spectra alone; 6B1u + 4B2u + 6B3u, seen in infrared spectra alone; and 2Au, seen in neither.", "Only a few kinds of bond are examined in naming a mode's motion, so it may also stretch others.", "The lines are at their harmonic, transverse frequencies. Stability away from Γ wasn't calculated. Intensities are areas, averaged over directions and for a mole of the formula as it's written. A relative one has the largest as 100, and is null where symmetry forbids the line. Brackets give the direction of the field that is absorbed. Only the main shares of the kinetic energy are given.", "The remaining notes are on the crystal's structure and ground state.", "In our tests on five chlorides and bromides, the gap in r²SCAN with a U was up to 1.5 eV too narrow. We have tested no fluoride, whose gap may be several eV too narrow.", "r²SCAN+U can choose the wrong magnetic order, or give one to a crystal that really has none."], "values": {"infrared_active_lines": 16, "strongest_line_cm-1": 499, "its_intensity_km_per_mol": 1247, "total_intensity_km_per_mol": 3129, "highest_polar_longitudinal_frequency_cm-1": 687, "lines": [{"frequency_cm-1": 48, "symmetry": "B3g", "relative_intensity": null, "raman_active": true, "kinetic_energy": "Mn 53%, F 30%, O 17%"}, {"frequency_cm-1": 67, "symmetry": "B3g", "relative_intensity": null, "raman_active": true, "kinetic_energy": "F 92%"}, {"frequency_cm-1": 99, "symmetry": "B3u (∥ a)", "relative_intensity": 1, "raman_active": false, "kinetic_energy": "F 78%, Mn 19%"}, {"frequency_cm-1": 129, "symmetry": "B2g", "relative_intensity": null, "raman_active": true, "kinetic_energy": "F 96%", "motion": "stretches Mn–F"}, {"frequency_cm-1": 144, "symmetry": "B3u (∥ a)", "relative_intensity": 0, "raman_active": false, "kinetic_energy": "Mn 81%"}, {"frequency_cm-1": 156, "symmetry": "B1g", "relative_intensity": null, "raman_active": true, "kinetic_energy": "F 100%"}, {"frequency_cm-1": 168, "symmetry": "B2u (∥ b)", "relative_intensity": 4, "raman_active": false, "kinetic_energy": "F 88%"}, {"frequency_cm-1": 178, "symmetry": "B1u (∥ c)", "relative_intensity": 11, "raman_active": false, "kinetic_energy": "F 76%, Mn 22%"}, {"frequency_cm-1": 204, "symmetry": "Ag", "relative_intensity": null, "raman_active": true, "kinetic_energy": "Mn 81%"}, {"frequency_cm-1": 214, "symmetry": "B3u (∥ a)", "relative_intensity": 13, "raman_active": false, "kinetic_energy": "Mn 79%, F 16%"}, {"frequency_cm-1": 224, "symmetry": "B3g", "relative_intensity": null, "raman_active": true, "kinetic_energy": "F 66%, Mn 24%"}, {"frequency_cm-1": 229, "symmetry": "Au", "relative_intensity": null, "raman_active": false, "kinetic_energy": "Mn 72%, F 28%"}, {"frequency_cm-1": 239, "symmetry": "B2u (∥ b)", "relative_intensity": 9, "raman_active": false, "kinetic_energy": "Mn 62%, O 37%"}, {"frequency_cm-1": 266, "symmetry": "B1g", "relative_intensity": null, "raman_active": true, "kinetic_energy": "F 100%", "motion": "stretches Mn–F"}, {"frequency_cm-1": 275, "symmetry": "B3g", "relative_intensity": null, "raman_active": true, "kinetic_energy": "F 50%, O 36%"}, {"frequency_cm-1": 277, "symmetry": "B3u (∥ a)", "relative_intensity": 21, "raman_active": false, "kinetic_energy": "F 83%, Mn 17%"}, {"frequency_cm-1": 280, "symmetry": "B2g", "relative_intensity": null, "raman_active": true, "kinetic_energy": "Mn 89%"}, {"frequency_cm-1": 286, "symmetry": "B1u (∥ c)", "relative_intensity": 0, "raman_active": false, "kinetic_energy": "F 59%, Mn 41%"}, {"frequency_cm-1": 288, "symmetry": "Ag", "relative_intensity": null, "raman_active": true, "kinetic_energy": "F 90%", "motion": "stretches Mn–F"}, {"frequency_cm-1": 304, "symmetry": "B1u (∥ c)", "relative_intensity": 2, "raman_active": false, "kinetic_energy": "Mn 62%, F 37%"}, {"frequency_cm-1": 325, "symmetry": "B3u (∥ a)", "relative_intensity": 22, "raman_active": false, "kinetic_energy": "F 76%, Mn 24%", "motion": "stretches Mn–F"}, {"frequency_cm-1": 350, "symmetry": "B2u (∥ b)", "relative_intensity": 7, "raman_active": false, "kinetic_energy": "Mn 53%, O 46%"}, {"frequency_cm-1": 368, "symmetry": "B3g", "relative_intensity": null, "raman_active": true, "kinetic_energy": "F 62%, O 34%", "motion": "stretches Mn–F"}, {"frequency_cm-1": 379, "symmetry": "B1u (∥ c)", "relative_intensity": 8, "raman_active": false, "kinetic_energy": "Mn 70%, F 24%", "motion": "stretches Mn–F"}, {"frequency_cm-1": 390, "symmetry": "Au", "relative_intensity": null, "raman_active": false, "kinetic_energy": "F 72%, Mn 28%", "motion": "stretches Mn–F"}, {"frequency_cm-1": 392, "symmetry": "B2g", "relative_intensity": null, "raman_active": true, "kinetic_energy": "F 88%", "motion": "stretches Mn–F"}, {"frequency_cm-1": 400, "symmetry": "B1u (∥ c)", "relative_intensity": 11, "raman_active": false, "kinetic_energy": "F 72%, Mn 26%", "motion": "stretches Mn–F"}, {"frequency_cm-1": 404, "symmetry": "B2u (∥ b)", "relative_intensity": 37, "raman_active": false, "kinetic_energy": "F 79%, Mn 17%", "motion": "stretches Mn–F"}, {"frequency_cm-1": 418, "symmetry": "Ag", "relative_intensity": null, "raman_active": true, "kinetic_energy": "F 95%", "motion": "stretches Mn–F"}, {"frequency_cm-1": 499, "symmetry": "B3u (∥ a)", "relative_intensity": 100, "raman_active": false, "kinetic_energy": "O 77%, Mn 20%", "motion": "stretches Mn–O"}, {"frequency_cm-1": 506, "symmetry": "B2g", "relative_intensity": null, "raman_active": true, "kinetic_energy": "O 94%", "motion": "stretches Mn–O"}, {"frequency_cm-1": 523, "symmetry": "Ag", "relative_intensity": null, "raman_active": true, "kinetic_energy": "O 94%", "motion": "stretches Mn–O"}, {"frequency_cm-1": 594, "symmetry": "B1u (∥ c)", "relative_intensity": 4, "raman_active": false, "kinetic_energy": "O 81%, Mn 18%", "motion": "stretches Mn–O"}]}, "structure": {"cell": {"a": 6.246, "b": 6.862, "c": 6.685}, "sites": [["Mn", "4c", 0.25, 0.25, 0.25], ["Mn", "4e", 0, 0.25, 0.7109], ["O", "4e", 0, 0.25, 0.4123], ["F", "4e", 0, 0.25, 0.0284], ["F", "8g", 0.25, 0.5436, 0.25]], "relaxed_in": "r²SCAN+U (U = 1.7 eV on Mn)", "starting_structure": "a calculated one from the Materials Project"}, "ground_state": {"method": "r²SCAN+U", "program": "dft", "energy_above_hull_meV_per_atom": 31, "magnetic_order": "ferromagnetic"}, "notes_on_the_results": {"notes": ["The Born charges, as means over directions and each element's atoms, are 2.95 for Mn, −1.97 for O and −1.31 for F. A line's dipole needn't follow from the mean Born charges, since their principal values run from 1.61 to 5.22 for Mn, from −4.15 to −0.81 for O and from −1.90 to −0.66 for F."]}, "run_times": {"this_property": ["r²SCAN+U finite-difference Γ-point phonons with their ground state (12 atoms, 256 k-points, spin-polarised): 1.9 min on 16 vCPUs (AMD EPYC).", "r²SCAN+U single point with Berry-phase polarisation, 15 runs (12 atoms, 7×7×7 k-mesh, spin-polarised): 8 to 74 s each on 16 vCPUs, summing to 7.4 min.", "HSE06 single point (12 atoms, 4×4×4 k-mesh, spin-polarised): 85 s on 16 vCPUs (Intel Xeon).", "HSE06 DFPT permittivity and Born charges with their ground state (12 atoms, 4×4×4 k-mesh, further k-points of its own for the field's response, spin-polarised): 3.3 min on 32 vCPUs (Intel Xeon).", "Together these used 4.6 vCPU-hours."]}}